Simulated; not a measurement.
{"formula": "Li3Nd3W2O12", "space_group": "Ia-3d", "property": "Bader charges", "method": {"name": "r²SCAN, with Bader's analysis of the density", "program": "our DFT code", "known_error": "In our tests on ten compounds of lanthanides with 4f in the core, our DFT code's charge on the lanthanide was 0.03 to 0.08 e higher than VASP's, and no other element's differed by more."}, "notes": ["A Bader charge is not an oxidation state: in a salt it's usually smaller, and in an alloy it also counts how the atoms share the space.", "Our own script averages the atoms' charges, and gives any maximum of the density on a bond between two like atoms of a non-metal or metalloid to those atoms.", "The values leave out spin–orbit coupling.", "The remaining notes are on the crystal's structure and ground state.", "Nd is calculated as trivalent, with its 4f electrons held in the core, so their moment and levels are left out. Its PAW file is pslibrary's, regenerated with an added f projector that was set by agreement with VASP.", "The gap in r²SCAN is usually too narrow, but the 4f levels that are left out, above all Pr's and Tb's, can really lie inside a wide gap, and make the real one narrower still.", "The ground state's values with spin–orbit coupling are our DFT code's without it, plus the changes that VASP finds in r²SCAN, since our DFT code can't add it with our PAW files that hold 4f electrons in the core."], "structure": {"cell": {"a": 12.488}, "sites": [["Li", "24d", 0.375, 0, 0.25], ["Nd", "24c", 0.125, 0, 0.25], ["W", "16a", 0, 0, 0], ["O", "96h", 0.0289, 0.0513, 0.6427]], "relaxed_in": "r²SCAN", "starting_structure": "a calculated one from the Materials Project"}, "values": {"mean_charges_e": {"Li": 0.89, "Nd": 2.24, "W": 3.15, "O": -1.31}, "mean_basin_volumes_Å3": {"Li": 2.9, "Nd": 15.9, "W": 8.6, "O": 14.2}}, "ground_state": {"method": "r²SCAN", "program": "our DFT code", "energy_above_hull_meV_per_atom": 0, "magnetic_order_without_4f_moments": "none"}, "run_times": {"this_property": ["Our DFT code, r²SCAN single point with Bader charges (80 atoms, 4×4×4 k-mesh): 36 s on 16 vCPUs (AMD EPYC)."]}}